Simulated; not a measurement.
{"formula": "FePdTeO6", "space_group": "C2", "property": "band gap", "method": {"name": "HSE06, without phonons or spin–orbit coupling, but for the values that name the coupling", "program": "dft", "known_error": "In our tests on 44 magnetic insulators of 3d metals, HSE06 missed the measured gap, mostly an edge of absorption, by 0.7 eV on average, and was usually too wide."}, "notes": ["Whether the gap is direct is judged in the zone of the magnetic cell, which is 4 times as large as the crystal's primitive cell and folds its bands.", "That is with the moments along c, and is only an estimate, since a magnet's band edges may be other states in the two methods.", "The remaining notes are on the crystal's structure and ground state.", "The crystal's structure is within 0.1 Å of space group P312.", "r²SCAN+U can choose the wrong magnetic order, or give one to a crystal that really has none.", "With a U, an order of the d orbitals can distort a crystal far more than it really does."], "caution": "The crystal's structure or ground state is in some doubt; see the notes after the results.", "values": {"band_gap_eV": 1.35, "gap_type": "direct", "least_direct_gap_eV": 1.35, "band_gap_with_spin_orbit_eV": 1.34, "sizes_of_the_largest_moments_within_atomic_spheres_μB": {"Fe": 3.55}}, "structure": {"cell": {"a": 5.106, "b": 8.809, "c": 4.541, "beta": 90.26}, "sites": [["Fe", "2a", 0, 0, 0], ["Pd", "2b", 0, 0.6677, 0.5], ["Te", "2b", 0, 0.3338, 0.5], ["O", "4c", 0.1503, 0.4964, 0.734], ["O", "4c", 0.1703, 0.1779, 0.7333], ["O", "4c", 0.1839, 0.828, 0.7347]], "relaxed_in": "r²SCAN+U (U = 2.5 eV on Fe)", "starting_structure": "a calculated one, made by putting other elements into a structure from the Materials Project or the Crystallography Open Database and relaxing it with the learned potential PET-OMat"}, "ground_state": {"method": "r²SCAN+U", "program": "dft", "energy_above_hull_meV_per_atom": 66, "band_gap_eV": 0.9, "band_gap_with_spin_orbit_eV": 0.89, "magnetic_order": "antiferromagnetic"}, "notes_on_the_results": {"notes": ["The gap with spin–orbit coupling is HSE06's, less the 0.01 eV that the coupling takes from the gap in r²SCAN+U on this structure.", "The remaining notes are on the crystal's structure and ground state.", "The crystal's relaxation began in space group P312 with 9 atoms in the primitive cell, and didn't keep that symmetry."]}, "run_times": {"this_property": ["HSE06 single point with band energies, 2 runs (36 atoms, 18 k-points, bands at 7 k-points, spin-polarised): 2.8 to 12 min each on 16 vCPUs.", "PBEsol+U single point, 2 runs (36 atoms, 9 k-points, spin-polarised): 55 to 61 s each on 4 vCPUs (Intel Xeon).", "PBEsol+U search for the lowest filling of the orbitals (36 atoms, 9 k-points, spin-polarised, light settings): 14 min on 4 vCPUs (Intel Xeon).", "Together these used 4.9 vCPU-hours."]}}